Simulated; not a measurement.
{"formula": "CaAg2O4", "space_group": "I4_1/a", "property": "Seebeck coefficient against doping and temperature", "of": {"carriers": "electrons"}, "method": {"name": "Boltzmann equation at a constant relaxation time, on r²SCAN's bands with spin–orbit coupling", "program": "The DFT code and BoltzTraP2 26.3.1", "known_error": "In our only tests with gaps over 1 eV in r²SCAN, on three oxides and TiCoSb, whose gaps reach 2.2 eV, it fell short of all 14 measured coefficients, typically by a third."}, "notes": ["BoltzTraP2 interpolated the bands from 122 k-points that symmetry leaves distinct, and misses further points near the edges by about 1 meV.", "Each mass is that of one parabolic band with as many electrons and the same conductivity or Seebeck coefficient. Those are of the electrons alone, and count the undoped crystal's own among them.", "The values without an axis are for grains of all orientations side by side.", "While one sign of carrier conducts, the coefficient depends on how the relaxation time changes with energy, and not on its length. The second set of values has scattering in proportion to the density of states, which in doped crystals missed measurements by more, nearly always falling short, and sometimes had the wrong sign.", "The highest power factor is sought among the dopings of 10¹⁷ to 10²¹ per cm³ that give the coefficient the carriers' own sign, and leave the Fermi level within 0.5 eV of the gap.", "Doping only moves the Fermi level in the static crystal's bands, which is crude at 10²¹ per cm³. Phonon drag and polarons are left out, and whether the crystal can be so doped or so heated isn't calculated.", "The remaining notes are on the crystal's structure and ground state.", "In our tests on oxides and fluorides of Cu or Ag that is beyond divalent, the gap in r²SCAN was typically 45 to 65% narrower than HSE06's, which may itself be too wide."], "caution": "Some of these results are doubtful; see the notes after them.", "values": {"net_doping_per_cm3": [1e+18, 1e+19, 1e+20, 1e+21], "seebeck_coefficient_microvolt_per_K": {"300 K": [-590, -393, -201, -59], "600 K": [-674, -476, -280, -106], "900 K": [-677, -522, -325, -138]}, "seebeck_coefficient_with_scattering_by_density_of_states_microvolt_per_K": {"300 K": [-545, -348, -162, -31], "600 K": [-627, -429, -234, -62], "900 K": [-660, -473, -276, -89]}, "seebeck_coefficient_by_axis_microvolt_per_K": {"a": {"300 K": [-587, -389, -198, -54], "600 K": [-668, -470, -274, -98], "900 K": [-673, -513, -317, -129]}, "c": {"300 K": [-614, -416, -224, -79], "600 K": [-708, -510, -314, -135], "900 K": [-693, -556, -359, -167]}}, "conductivity_over_relaxation_time_1e18_per_ohm_m_s": {"300 K": [0.015, 0.15, 1.5, 13], "600 K": [0.014, 0.14, 1.4, 12], "900 K": [0.013, 0.12, 1.2, 10]}, "conductivity_over_relaxation_time_by_axis_1e18_per_ohm_m_s": {"a": {"300 K": [0.019, 0.19, 1.9, 16], "600 K": [0.017, 0.17, 1.7, 14], "900 K": [0.016, 0.15, 1.4, 12]}, "c": {"300 K": [0.0059, 0.059, 0.62, 7.7], "600 K": [0.0068, 0.069, 0.7, 7.8], "900 K": [0.0079, 0.071, 0.71, 7.2]}}, "undoped_seebeck_coefficient_microvolt_per_K": {"900 K": -452}, "undoped_seebeck_coefficient_with_scattering_by_density_of_states_microvolt_per_K": {"900 K": -727}, "undoped_seebeck_coefficient_by_axis_microvolt_per_K": {"a": {"900 K": -480}, "c": {"900 K": -346}}, "undoped_conductivity_over_relaxation_time_1e18_per_ohm_m_s": {"900 K": 0.0047}, "undoped_conductivity_over_relaxation_time_by_axis_1e18_per_ohm_m_s": {"a": {"900 K": 0.0055}, "c": {"900 K": 0.003}}, "undoped_carriers_of_each_sign_per_cm3": {"900 K": 3.1e+17}, "fermi_level_above_the_conduction_band_bottom_eV": {"300 K": [-0.11, -0.05, 0.02, 0.16], "600 K": [-0.28, -0.16, -0.04, 0.14], "900 K": [-0.47, -0.3, -0.11, 0.11]}, "conductivity_mass_in_electron_masses": {"300 K": [1.9, 1.9, 1.9, 2.2], "600 K": [2.1, 2.1, 2.1, 2.3], "900 K": [2.3, 2.3, 2.4, 2.7]}, "seebeck_mass_in_electron_masses": {"300 K": [2.1, 2.1, 2.1, 2.0], "600 K": [2.0, 2.0, 2.0, 1.9], "900 K": [1.9, 1.9, 1.9, 1.8]}, "highest_power_factor_over_relaxation_time_1e10_W_per_m_K2_s": {"300 K": 6.4, "600 K": 15, "900 K": 21}, "doping_at_that_power_factor_per_cm3": {"300 K": 2e+20, "600 K": 5e+20, "900 K": 6e+20}, "seebeck_coefficient_at_that_power_factor_microvolt_per_K": {"300 K": -147, "600 K": -156, "900 K": -173}, "gap_of_these_bands_eV": 1.33}, "structure": {"origin_choice": 2, "cell": {"a": 5.939, "c": 10.056}, "sites": [["Ag", "8c", 0, 0, 0], ["Ca", "4b", 0, 0.25, 0.625], ["O", "16f", 0.1488, 0.0456, 0.8233]], "relaxed_in": "r²SCAN", "starting_structure": "a calculated one from the Materials Project"}, "ground_state": {"method": "r²SCAN", "program": "dft", "energy_above_hull_meV_per_atom": 0, "magnetic_order": "none"}, "notes_on_the_results": {"notes": ["The undoped crystal's own electrons and holes change the coefficient by 10 μV/K or more up to 10¹⁸ per cm³ at 900 K, and the second set's often at heavier doping and lower temperature too. Those values hang on the gap, and on giving electrons and holes the same relaxation time. r²SCAN usually makes a gap too narrow. HSE06 gives these bands a gap of 2.48 eV.", "The bands have a gap of 1.33 eV, against a gap of 1.33 eV without spin–orbit coupling.", "Within 0.3 eV of their bottom, the conduction bands have minima at Γ (one valley).", "The undoped values hang on the gap, and the coefficient above all on the assumption that electrons and holes have the same relaxation time. At 300 and 600 K the gap is too wide for the sums to give them.", "The remaining notes are on the crystal's structure and ground state.", "Learned potentials relaxed some other structures of this formula and put them higher, and DFT didn't calculate them, so one may still be lower."]}, "run_times": {"this_property": ["r²SCAN+SOC single point with band energies, 2 runs (14 atoms, 4×4×4 k-mesh): 14 s (bands at 39 k-points) and 35 s (bands at 123 k-points) on 16 vCPUs (AMD EPYC).", "BoltzTraP2, band interpolation and Boltzmann transport (14 atoms, 16 bands, 122 irreducible k-points): 8 s on 4 vCPUs (AMD EPYC).", "BoltzTraP2, band interpolation and search for valleys (14 atoms, 16 bands, 122 irreducible k-points): 3 s on 4 vCPUs (AMD EPYC).", "Together these used 14 vCPU-minutes."]}}